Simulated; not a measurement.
{"series": "XPS lines: H at one Si vacancy (at Si77, a vacancy of Si) in a stack of HfO₂/SiO₂ on Si₀.₇₅Ge₀.₂₅(001), by the number of passivating atoms", "what_changes": "the number of passivating atoms. The atom with the hole differs too, as each member says", "about": "These values are gathered from the members' own records, and the series may have further members that aren't given here. A pair of members is compared in the methods that have both. The methods disagree on it if two put it in opposite orders, each by more than any stated margin, and it's otherwise too close to tell if one is within that margin. Signs are counted likewise. A percentage is null where the mean size is within the margin. Agreement between methods doesn't show that they're right.", "quantities": [{"quantity": "the change that the defect makes in an atom's O 1s binding energy, in eV, with the defect in charge −1", "methods_and_checks": ["XPS binding energies by ΔSCF in VASP 6.6.1, with plane waves to 420 eV and PAW potentials, in the screened hybrid HSE06, the meta-GGA r²SCAN and the GGA PBEsol, each self-consistent. A binding energy is the total energy with one core electron taken from one atom, less the ground state's, with the atoms held. The valence electrons relax about the hole. The hole is spherical and has no spin, and the other core electrons are frozen, so there are no multiplets, spin–orbit splittings, satellites or widths. The structures were relaxed beforehand in our DFT code's HSE06. The runs have the one k-point (¼, ¼, ¼). The electron leaves the cell, and the hole's periodic images are removed by this study's own solution of Komsa and Pasquarello's model, with the layers' calculated optical permittivities. That leaves a lone hole at its nearest interface, with the thick layer on each side going on for ever, and with any layer of under 8.5 Å between them as it is. No layer has free carriers. The defect has the lowest form that a search found near its site, from starts that were built by rule or proposed by learned potentials. It's named as it was built, and its bonds show what it became. Only a few of the added and near atoms have a hole. Most near ones were picked for a bond to an added atom or for the largest change of their potential in our DFT code, so they aren't typical. Each charge has the spin that a search for lower electronic states found in our DFT code, and keeps it with the hole. Of the charges that stayed at the defect, those given are up to three that HSE06 has lowest as the Fermi level crosses the gap of Si₀.₇₅Ge₀.₂₅, with the one at its top, and the neutral one of a bare O vacancy. None under −4 was tried, and those over +4 only for some impurities and added protons. The defect's own images are removed by that model too, with static permittivities, and its cell is lined up with the clean stack at the far atoms. Each binding energy is calculated as a difference from the same line in a gas, and put on an absolute scale by the measured O 1s at 539.9 eV in H₂O (as given in Huang, J. Chem. Theory Comput., 20, 7990, 2024). A shift uses no measured value. The valence edge of Si₀.₇₅Ge₀.₂₅ is its bulk's, at the layer's middle in the clean stack, in each functional's own bands, and a crystal's includes spin–orbit coupling. Its distance from this cell's last filled level is our DFT code's, with r²SCAN's for PBEsol. A measurement from the Fermi level is higher by that level's height over the edge. Against measurements, this study's HSE06 values (r²SCAN's at metals) were off on average by 0.32 eV (28.4%) in 55 shifts of atoms at interfaces or defects (with the right sign in 50 of the 51 of 0.3 eV or more), 0.33 eV (12.1%) in 16 shifts between layers (with the right sign in 16 of the 16 of 0.3 eV or more) and 0.42 eV (42% of a typical shift of 1 eV) in 38 lines counted from another element's or from a metal's Fermi level. Our marks are 25% with nine right signs in ten for each of the first two groups, and 0.5 eV for the third. By those, the first misses. Without GeO₂'s values, whose miss led us to change Ge's PAW file, the first group was 0.29 eV (26.6%) off, and the first misses. 49 more measured values have no calculated one. A measured peak's assignment to a bonding is itself often inferred, and some were measured on another shell, as Ga's and Ge's 3d. Of the shifts in the first two groups, O's 12 were 0.50 eV (32.1%) off. As a test of the frozen core, HSE06's shifts between gas molecules were set against all-electron ΔSCF in PySCF: O 1s was, on average over 15 shifts, 0.02 eV (1%) off. Each value is one atom's, in one small model, and atoms of one bonding differ by a few tenths of an eV in a glass. The core is frozen but for the hole."], "members": [{"member": "a vacancy of Si, with H (built at Si77), 2.6 Å into the Si₀.₇₅Ge₀.₂₅ from interface 1: O101, 4.2 Å from the defect's centre, with bonds to two Si", "HSE06": -0.21, "r²SCAN": -0.21, "PBEsol": -0.17}, {"member": "a vacancy of Si, with 2 H (built at Si77), 2.5 Å into the Si₀.₇₅Ge₀.₂₅ from interface 1: O105, 4.2 Å from the defect's centre, with bonds to two Si", "HSE06": -0.13, "r²SCAN": -0.13, "PBEsol": -0.09}, {"member": "a vacancy of Si, with 3 H (built at Si77), 3.2 Å into the Si₀.₇₅Ge₀.₂₅ from interface 1: O106, 5.0 Å from the defect's centre, with bonds to two Si", "HSE06": -0.24, "r²SCAN": -0.23, "PBEsol": -0.21}], "agreement": {"margin": 0.1, "all methods": {"on_each_member's_sign": {"agree": 2, "disagree": 0, "too_close_to_tell": 1}, "on_each_pair's_order": {"agree": 0, "disagree": 0, "too_close_to_tell": 3}}, "r²SCAN against HSE06": {"on_each_member's_sign": {"agree": 3, "disagree": 0}, "on_each_pair's_order": {"agree": 0, "disagree": 0, "too_close_to_tell": 3}, "mean_difference": 0.00333, "mean_absolute_difference_as_percent_of_the_mean_size": 1.7, "mean_absolute_difference_in_changes_between_members_as_percent_of_their_mean_size": null}, "PBEsol against HSE06": {"on_each_member's_sign": {"agree": 2, "disagree": 0, "too_close_to_tell": 1}, "on_each_pair's_order": {"agree": 1, "disagree": 0, "too_close_to_tell": 2}, "mean_difference": 0.0367, "mean_absolute_difference_as_percent_of_the_mean_size": 19.0, "mean_absolute_difference_in_changes_between_members_as_percent_of_their_mean_size": null}}}, {"quantity": "the change that the defect makes in an atom's Si 2p binding energy, in eV, with the defect in charge −1", "methods_and_checks": ["XPS binding energies by ΔSCF in VASP 6.6.1, with plane waves to 420 eV and PAW potentials, in the screened hybrid HSE06, the meta-GGA r²SCAN and the GGA PBEsol, each self-consistent. A binding energy is the total energy with one core electron taken from one atom, less the ground state's, with the atoms held. The valence electrons relax about the hole. The hole is spherical and has no spin, and the other core electrons are frozen, so there are no multiplets, spin–orbit splittings, satellites or widths. The structures were relaxed beforehand in our DFT code's HSE06. The runs have the one k-point (¼, ¼, ¼). The electron leaves the cell, and the hole's periodic images are removed by this study's own solution of Komsa and Pasquarello's model, with the layers' calculated optical permittivities. That leaves a lone hole at its nearest interface, with the thick layer on each side going on for ever, and with any layer of under 8.5 Å between them as it is. No layer has free carriers. The defect has the lowest form that a search found near its site, from starts that were built by rule or proposed by learned potentials. It's named as it was built, and its bonds show what it became. Only a few of the added and near atoms have a hole. Most near ones were picked for a bond to an added atom or for the largest change of their potential in our DFT code, so they aren't typical. Each charge has the spin that a search for lower electronic states found in our DFT code, and keeps it with the hole. Of the charges that stayed at the defect, those given are up to three that HSE06 has lowest as the Fermi level crosses the gap of Si₀.₇₅Ge₀.₂₅, with the one at its top, and the neutral one of a bare O vacancy. None under −4 was tried, and those over +4 only for some impurities and added protons. The defect's own images are removed by that model too, with static permittivities, and its cell is lined up with the clean stack at the far atoms. Each binding energy is calculated as a difference from the same line in a gas, and put on an absolute scale by the measured Si 2p at 107.3 eV in SiH₄ (as given in Ozaki, arXiv:1607.05544, 2016). A shift uses no measured value. The valence edge of Si₀.₇₅Ge₀.₂₅ is its bulk's, at the layer's middle in the clean stack, in each functional's own bands, and a crystal's includes spin–orbit coupling. Its distance from this cell's last filled level is our DFT code's, with r²SCAN's for PBEsol. A measurement from the Fermi level is higher by that level's height over the edge. Against measurements, this study's HSE06 values (r²SCAN's at metals) were off on average by 0.32 eV (28.4%) in 55 shifts of atoms at interfaces or defects (with the right sign in 50 of the 51 of 0.3 eV or more), 0.33 eV (12.1%) in 16 shifts between layers (with the right sign in 16 of the 16 of 0.3 eV or more) and 0.42 eV (42% of a typical shift of 1 eV) in 38 lines counted from another element's or from a metal's Fermi level. Our marks are 25% with nine right signs in ten for each of the first two groups, and 0.5 eV for the third. By those, the first misses. Without GeO₂'s values, whose miss led us to change Ge's PAW file, the first group was 0.29 eV (26.6%) off, and the first misses. 49 more measured values have no calculated one. A measured peak's assignment to a bonding is itself often inferred, and some were measured on another shell, as Ga's and Ge's 3d. Of the shifts in the first two groups, Si's 36 were 0.20 eV (10.8%) off. As a test of the frozen core, HSE06's shifts between gas molecules were set against all-electron ΔSCF in PySCF: Si 2p was, on average over 5 shifts, 0.26 eV (12%) too large. Each value is one atom's, in one small model, and atoms of one bonding differ by a few tenths of an eV in a glass. The core is frozen but for the hole."], "members": [{"member": "a vacancy of Si, with H (built at Si77), 2.6 Å into the Si₀.₇₅Ge₀.₂₅ from interface 1: Si85, bonded to the added H, with bonds to two Si, one Ge and one H", "HSE06": -0.32, "r²SCAN": -0.3, "PBEsol": -0.29}, {"member": "a vacancy of Si, with 2 H (built at Si77), 2.5 Å into the Si₀.₇₅Ge₀.₂₅ from interface 1: Si82, bonded to the added H, with bonds to two Si, one Ge and one H", "HSE06": -0.34, "r²SCAN": -0.31, "PBEsol": -0.3}, {"member": "a vacancy of Si, with 2 H (built at Si77), 2.5 Å into the Si₀.₇₅Ge₀.₂₅ from interface 1: Si85, bonded to the added H, with bonds to two Si, one Ge and one H", "HSE06": -0.4, "r²SCAN": -0.36, "PBEsol": -0.35}, {"member": "a vacancy of Si, with 3 H (built at Si77), 3.2 Å into the Si₀.₇₅Ge₀.₂₅ from interface 1: Si69, bonded to the added H, with bonds to two Si, one Ge and one H", "HSE06": -0.46, "r²SCAN": -0.43, "PBEsol": -0.43}, {"member": "a vacancy of Si, with 3 H (built at Si77), 3.2 Å into the Si₀.₇₅Ge₀.₂₅ from interface 1: Si82, 2.4 Å from the defect's centre, with bonds to two Si and one Ge", "HSE06": -1.37, "r²SCAN": -1.34, "PBEsol": -1.17}, {"member": "a vacancy of Si, with 3 H (built at Si77), 3.2 Å into the Si₀.₇₅Ge₀.₂₅ from interface 1: Si85, bonded to the added H, with bonds to two Si, one Ge and one H", "HSE06": -0.5, "r²SCAN": -0.48, "PBEsol": -0.48}], "agreement": {"margin": 0.1, "all methods": {"on_each_member's_sign": {"agree": 6, "disagree": 0}, "on_each_pair's_order": {"agree": 9, "disagree": 0, "too_close_to_tell": 6}}, "r²SCAN against HSE06": {"on_each_member's_sign": {"agree": 6, "disagree": 0}, "on_each_pair's_order": {"agree": 9, "disagree": 0, "too_close_to_tell": 6}, "mean_difference": 0.0283, "mean_absolute_difference_as_percent_of_the_mean_size": 5.0, "mean_absolute_difference_in_changes_between_members_as_percent_of_their_mean_size": 2.2}, "PBEsol against HSE06": {"on_each_member's_sign": {"agree": 6, "disagree": 0}, "on_each_pair's_order": {"agree": 9, "disagree": 0, "too_close_to_tell": 6}, "mean_difference": 0.0617, "mean_absolute_difference_as_percent_of_the_mean_size": 10.9, "mean_absolute_difference_in_changes_between_members_as_percent_of_their_mean_size": 16.8}}}, {"quantity": "the change that the defect makes in an atom's O 1s binding energy, in eV, with the defect in charge 0", "methods_and_checks": ["XPS binding energies by ΔSCF in VASP 6.6.1, with plane waves to 420 eV and PAW potentials, in the screened hybrid HSE06, the meta-GGA r²SCAN and the GGA PBEsol, each self-consistent. A binding energy is the total energy with one core electron taken from one atom, less the ground state's, with the atoms held. The valence electrons relax about the hole. The hole is spherical and has no spin, and the other core electrons are frozen, so there are no multiplets, spin–orbit splittings, satellites or widths. The structures were relaxed beforehand in our DFT code's HSE06. The runs have the one k-point (¼, ¼, ¼). The electron leaves the cell, and the hole's periodic images are removed by this study's own solution of Komsa and Pasquarello's model, with the layers' calculated optical permittivities. That leaves a lone hole at its nearest interface, with the thick layer on each side going on for ever, and with any layer of under 8.5 Å between them as it is. No layer has free carriers. The defect has the lowest form that a search found near its site, from starts that were built by rule or proposed by learned potentials. It's named as it was built, and its bonds show what it became. Only a few of the added and near atoms have a hole. Most near ones were picked for a bond to an added atom or for the largest change of their potential in our DFT code, so they aren't typical. Each charge has the spin that a search for lower electronic states found in our DFT code, and keeps it with the hole. Of the charges that stayed at the defect, those given are up to three that HSE06 has lowest as the Fermi level crosses the gap of Si₀.₇₅Ge₀.₂₅, with the one at its top, and the neutral one of a bare O vacancy. None under −4 was tried, and those over +4 only for some impurities and added protons. The defect's own images are removed by that model too, with static permittivities, and its cell is lined up with the clean stack at the far atoms. Each binding energy is calculated as a difference from the same line in a gas, and put on an absolute scale by the measured O 1s at 539.9 eV in H₂O (as given in Huang, J. Chem. Theory Comput., 20, 7990, 2024). A shift uses no measured value. The valence edge of Si₀.₇₅Ge₀.₂₅ is its bulk's, at the layer's middle in the clean stack, in each functional's own bands, and a crystal's includes spin–orbit coupling. Its distance from this cell's last filled level is our DFT code's, with r²SCAN's for PBEsol. A measurement from the Fermi level is higher by that level's height over the edge. Against measurements, this study's HSE06 values (r²SCAN's at metals) were off on average by 0.32 eV (28.4%) in 55 shifts of atoms at interfaces or defects (with the right sign in 50 of the 51 of 0.3 eV or more), 0.33 eV (12.1%) in 16 shifts between layers (with the right sign in 16 of the 16 of 0.3 eV or more) and 0.42 eV (42% of a typical shift of 1 eV) in 38 lines counted from another element's or from a metal's Fermi level. Our marks are 25% with nine right signs in ten for each of the first two groups, and 0.5 eV for the third. By those, the first misses. Without GeO₂'s values, whose miss led us to change Ge's PAW file, the first group was 0.29 eV (26.6%) off, and the first misses. 49 more measured values have no calculated one. A measured peak's assignment to a bonding is itself often inferred, and some were measured on another shell, as Ga's and Ge's 3d. Of the shifts in the first two groups, O's 12 were 0.50 eV (32.1%) off. As a test of the frozen core, HSE06's shifts between gas molecules were set against all-electron ΔSCF in PySCF: O 1s was, on average over 15 shifts, 0.02 eV (1%) off. Each value is one atom's, in one small model, and atoms of one bonding differ by a few tenths of an eV in a glass. The core is frozen but for the hole."], "members": [{"member": "a vacancy of Si, with H (built at Si77), 2.7 Å into the Si₀.₇₅Ge₀.₂₅ from interface 1: O101, 4.3 Å from the defect's centre, with bonds to two Si", "HSE06": 0.01, "r²SCAN": -0.01, "PBEsol": -0.03}, {"member": "a vacancy of Si, with 2 H (built at Si77), 2.5 Å into the Si₀.₇₅Ge₀.₂₅ from interface 1: O105, 4.2 Å from the defect's centre, with bonds to two Si", "HSE06": 0.0, "r²SCAN": -0.01, "PBEsol": -0.02}, {"member": "a vacancy of Si, with 3 H (built at Si77), 2.9 Å into the Si₀.₇₅Ge₀.₂₅ from interface 1: O106, 4.8 Å from the defect's centre, with bonds to two Si", "HSE06": 0.02, "r²SCAN": 0.02, "PBEsol": 0.01}, {"member": "a vacancy of Si, with 4 H (built at Si77), 3.0 Å into the Si₀.₇₅Ge₀.₂₅ from interface 1: O105, 4.7 Å from the defect's centre, with bonds to two Si", "HSE06": 0.04, "r²SCAN": 0.03, "PBEsol": 0.03}], "agreement": {"margin": 0.1, "all methods": {"on_each_member's_sign": {"agree": 0, "disagree": 0, "too_close_to_tell": 4}, "on_each_pair's_order": {"agree": 0, "disagree": 0, "too_close_to_tell": 6}}, "r²SCAN against HSE06": {"on_each_member's_sign": {"agree": 0, "disagree": 0, "too_close_to_tell": 4}, "on_each_pair's_order": {"agree": 0, "disagree": 0, "too_close_to_tell": 6}, "mean_difference": -0.01, "mean_absolute_difference_as_percent_of_the_mean_size": null, "mean_absolute_difference_in_changes_between_members_as_percent_of_their_mean_size": null}, "PBEsol against HSE06": {"on_each_member's_sign": {"agree": 0, "disagree": 0, "too_close_to_tell": 4}, "on_each_pair's_order": {"agree": 0, "disagree": 0, "too_close_to_tell": 6}, "mean_difference": -0.02, "mean_absolute_difference_as_percent_of_the_mean_size": null, "mean_absolute_difference_in_changes_between_members_as_percent_of_their_mean_size": null}}}, {"quantity": "the change that the defect makes in an atom's Si 2p binding energy, in eV, with the defect in charge 0", "methods_and_checks": ["XPS binding energies by ΔSCF in VASP 6.6.1, with plane waves to 420 eV and PAW potentials, in the screened hybrid HSE06, the meta-GGA r²SCAN and the GGA PBEsol, each self-consistent. A binding energy is the total energy with one core electron taken from one atom, less the ground state's, with the atoms held. The valence electrons relax about the hole. The hole is spherical and has no spin, and the other core electrons are frozen, so there are no multiplets, spin–orbit splittings, satellites or widths. The structures were relaxed beforehand in our DFT code's HSE06. The runs have the one k-point (¼, ¼, ¼). The electron leaves the cell, and the hole's periodic images are removed by this study's own solution of Komsa and Pasquarello's model, with the layers' calculated optical permittivities. That leaves a lone hole at its nearest interface, with the thick layer on each side going on for ever, and with any layer of under 8.5 Å between them as it is. No layer has free carriers. The defect has the lowest form that a search found near its site, from starts that were built by rule or proposed by learned potentials. It's named as it was built, and its bonds show what it became. Only a few of the added and near atoms have a hole. Most near ones were picked for a bond to an added atom or for the largest change of their potential in our DFT code, so they aren't typical. Each charge has the spin that a search for lower electronic states found in our DFT code, and keeps it with the hole. Of the charges that stayed at the defect, those given are up to three that HSE06 has lowest as the Fermi level crosses the gap of Si₀.₇₅Ge₀.₂₅, with the one at its top, and the neutral one of a bare O vacancy. None under −4 was tried, and those over +4 only for some impurities and added protons. The defect's own images are removed by that model too, with static permittivities, and its cell is lined up with the clean stack at the far atoms. Each binding energy is calculated as a difference from the same line in a gas, and put on an absolute scale by the measured Si 2p at 107.3 eV in SiH₄ (as given in Ozaki, arXiv:1607.05544, 2016). A shift uses no measured value. The valence edge of Si₀.₇₅Ge₀.₂₅ is its bulk's, at the layer's middle in the clean stack, in each functional's own bands, and a crystal's includes spin–orbit coupling. Its distance from this cell's last filled level is our DFT code's, with r²SCAN's for PBEsol. A measurement from the Fermi level is higher by that level's height over the edge. Against measurements, this study's HSE06 values (r²SCAN's at metals) were off on average by 0.32 eV (28.4%) in 55 shifts of atoms at interfaces or defects (with the right sign in 50 of the 51 of 0.3 eV or more), 0.33 eV (12.1%) in 16 shifts between layers (with the right sign in 16 of the 16 of 0.3 eV or more) and 0.42 eV (42% of a typical shift of 1 eV) in 38 lines counted from another element's or from a metal's Fermi level. Our marks are 25% with nine right signs in ten for each of the first two groups, and 0.5 eV for the third. By those, the first misses. Without GeO₂'s values, whose miss led us to change Ge's PAW file, the first group was 0.29 eV (26.6%) off, and the first misses. 49 more measured values have no calculated one. A measured peak's assignment to a bonding is itself often inferred, and some were measured on another shell, as Ga's and Ge's 3d. Of the shifts in the first two groups, Si's 36 were 0.20 eV (10.8%) off. As a test of the frozen core, HSE06's shifts between gas molecules were set against all-electron ΔSCF in PySCF: Si 2p was, on average over 5 shifts, 0.26 eV (12%) too large. Each value is one atom's, in one small model, and atoms of one bonding differ by a few tenths of an eV in a glass. The core is frozen but for the hole."], "members": [{"member": "a vacancy of Si, with H (built at Si77), 2.7 Å into the Si₀.₇₅Ge₀.₂₅ from interface 1: Si85, bonded to the added H, with bonds to two Si, one Ge and one H", "HSE06": -0.05, "r²SCAN": -0.05, "PBEsol": -0.12}, {"member": "a vacancy of Si, with 2 H (built at Si77), 2.5 Å into the Si₀.₇₅Ge₀.₂₅ from interface 1: Si82, bonded to the added H, with bonds to two Si, one Ge and one H", "HSE06": -0.05, "r²SCAN": -0.06, "PBEsol": -0.1}, {"member": "a vacancy of Si, with 2 H (built at Si77), 2.5 Å into the Si₀.₇₅Ge₀.₂₅ from interface 1: Si85, bonded to the added H, with bonds to two Si, one Ge and one H", "HSE06": -0.13, "r²SCAN": -0.14, "PBEsol": -0.18}, {"member": "a vacancy of Si, with 3 H (built at Si77), 2.9 Å into the Si₀.₇₅Ge₀.₂₅ from interface 1: Si82, bonded to the added H, with bonds to two Si, one Ge and one H", "HSE06": -0.02, "r²SCAN": -0.01, "PBEsol": -0.07}, {"member": "a vacancy of Si, with 3 H (built at Si77), 2.9 Å into the Si₀.₇₅Ge₀.₂₅ from interface 1: Si85, bonded to the added H, with bonds to two Si, one Ge and one H", "HSE06": -0.08, "r²SCAN": -0.07, "PBEsol": -0.13}, {"member": "a vacancy of Si, with 4 H (built at Si77), 3.0 Å into the Si₀.₇₅Ge₀.₂₅ from interface 1: Si69, bonded to the added H, with bonds to two Si, one Ge and one H", "HSE06": -0.16, "r²SCAN": -0.14, "PBEsol": -0.17}, {"member": "a vacancy of Si, with 4 H (built at Si77), 3.0 Å into the Si₀.₇₅Ge₀.₂₅ from interface 1: Si82, bonded to the added H, with bonds to two Si, one Ge and one H", "HSE06": -0.03, "r²SCAN": -0.01, "PBEsol": -0.05}, {"member": "a vacancy of Si, with 4 H (built at Si77), 3.0 Å into the Si₀.₇₅Ge₀.₂₅ from interface 1: Si85, bonded to the added H, with bonds to two Si, one Ge and one H", "HSE06": -0.08, "r²SCAN": -0.07, "PBEsol": -0.1}], "agreement": {"margin": 0.1, "all methods": {"on_each_member's_sign": {"agree": 2, "disagree": 0, "too_close_to_tell": 6}, "on_each_pair's_order": {"agree": 2, "disagree": 0, "too_close_to_tell": 26}}, "r²SCAN against HSE06": {"on_each_member's_sign": {"agree": 2, "disagree": 0, "too_close_to_tell": 6}, "on_each_pair's_order": {"agree": 3, "disagree": 0, "too_close_to_tell": 25}, "mean_difference": 0.00625, "mean_absolute_difference_as_percent_of_the_mean_size": null, "mean_absolute_difference_in_changes_between_members_as_percent_of_their_mean_size": null}, "PBEsol against HSE06": {"on_each_member's_sign": {"agree": 2, "disagree": 0, "too_close_to_tell": 6}, "on_each_pair's_order": {"agree": 2, "disagree": 0, "too_close_to_tell": 26}, "mean_difference": -0.04, "mean_absolute_difference_as_percent_of_the_mean_size": null, "mean_absolute_difference_in_changes_between_members_as_percent_of_their_mean_size": null}}}]}